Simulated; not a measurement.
{"step": "CH3C(CH)CH* → CH3CCH* + CH*", "face": "NiAl(110)", "about": "Part of a network of reactions for the thermal atomic layer deposition of NiAl on itself. The slab was cut from the crystal at rev-vdW-DF2's lattice (a = 2.881 Å), and is 6.2 Å thick, with its lowest 50% of atoms held and Al and Ni outermost. In rev-vdW-DF2 it had the lowest surface energy of 8 endings of 5 low-index faces that aren't polar, each in its smallest cell, at chemical potentials midway between those of the film's equilibria with its two neighbouring solids. In rev-vdW-DF2's tests of this slab with Cl, CO and an adatom, a finer k-mesh than the energies' moved an energy of adsorption by up to 0.02 eV (1.2%), a wider cell (where the site was the same) by 0.01 eV (1.1%), and more held layers by 0.04 eV (2.9%), where the percentages are of those energies' mean size.", "method": "Plane-wave PAW DFT in our DFT code. rev-vdW-DF2 made the structures and vibrations, from starts that learned potentials proposed, and r²SCAN+rVV10, optB88-vdW and RPBE are single points on those structures. optB88-vdW is close kin to rev-vdW-DF2, so their agreement shows little, and RPBE has no dispersion, so it binds large fragments too weakly. A star marks what is adsorbed. Each fragment is alone in its cell on a clean face, where a film that grows is crowded and rough. Energies are electronic, with no zero-point energy unless they say so. The slab is Al32Ni32, with its lowest 32 atoms held, in a cell of 0.94 nm² by 22.5 Å, with a dipole correction. Its k-mesh is 2×2 shifted for structures and 3×3 for energies, which are extrapolated from a Gaussian smearing of 0.2 eV. Each energy had a search for lower electronic states. rev-vdW-DF2's also tested for a magnet, and the other methods have spin only where it found one. Wavenumbers are with the slab held still, so by the reduced mass the stretch of a bond to one of its atoms is too low, by up to about half where that atom is much the lighter. Reactants and products are each at their lowest found, and apart, from runs that aren't among those timed here. Atoms count as bonded within 1.22 times the sum of their covalent radii plus 0.1 Å, and hollows of different stacking aren't told apart.", "search": "The learned potential PET-MAD began 18 scans and 40 guesses with the bonds half made, and refined the lowest, which it also tried at 24 other places. Another learned potential climbed from 32 copies of the lowest tops. DFT tried 1 of the lowest paths, and a lower one may exist. Moves between sites and conformers are taken to be faster than the step. One calculator jumped between all these structures, which is the likely cause of any warning on its trajectory's energy.", "known_errors": ["Against 15 barriers of small molecules on Ru, Rh, Ir and NiAl, derived from measurements (three are those of functionals that match molecular beams, one of them RPBE), the mean absolute error was 0.41 eV (46% of the mean size) in rev-vdW-DF2, 0.50 (55%) in r²SCAN+rVV10, 0.35 (39%) in optB88-vdW and 0.16 (18%) in RPBE. On average rev-vdW-DF2 put the 7 from the gas 0.56 eV (77%) too low, the 5 splittings on the surface 0.29 eV (31%) too low and the 3 recombinations 0.28 eV (22%) too high. In rev-vdW-DF2, 29 differences between them of over 0.2 eV (0.87 on average) were 58% off, and 86% had the right sign. So rev-vdW-DF2 missed our pass mark (0.2 eV and 25%, with differences under 50% off and 85% right in sign). RPBE met it. Trends between faces are barely tested. No measured case had a halogen, a precursor or a large ligand, or was on Mo or a silicide.", "A random 162 steps were searched again on PET-MAD alone, about three times as hard and from another seed. In rev-vdW-DF2 its top was over 0.1 eV lower (about 14% of a typical barrier) in 24, and that much higher in 11. Only 10 of the lower ones were converged saddles that lead to the products, and those were at most 0.5 eV lower.", "As a test of the program alone, VASP made r²SCAN+rVV10 single points on the same structures for 1099 steps of smaller fragments without spin. Its barriers differed from our DFT code's by a mean 0.004 eV (0.6% of their mean size), and by at most 0.03."], "outcome": "The top is a saddle that was converged on DFT's forces, with a negative curvature along its mode. DFT relaxations from its two sides gave the structures before and after it. Those could stop at 0.05 eV/Å, so either may be a shelf and no true minimum.", "top_above_the_reactants_eV": {"rev-vdW-DF2": 1.0, "r²SCAN+rVV10": 0.97, "optB88-vdW": 1.08, "RPBE": 0.98, "range": "0.11 eV, 11% of their mean size (0.11 eV without RPBE)"}, "reaction_energy_eV": {"rev-vdW-DF2": 0.14, "r²SCAN+rVV10": 0.09, "optB88-vdW": 0.16, "RPBE": 0.08, "range": "0.08 eV, 68% of their mean size (0.07 eV without RPBE)", "signs": "agree"}, "rates": {"about": "By transition-state theory, at kT/h over the highest in free energy of the top and the two sides, with no tunnelling, diffusion or count of equivalent paths. Where two fragments meet, a constant is per site, and is to be multiplied by both coverages. The adsorbate's atoms vibrate harmonically on a rigid slab, with imaginary modes and those under 50 cm⁻¹ raised to that, which understates the entropy of what is loosely bound.", "°C": [200, 300, 400], "forward": {"rev-vdW-DF2_zero_point_change_to_the_top_eV": -0.07, "rev-vdW-DF2_prefactor_over_the_top_at_300_°C_per_s": "3.3e+12", "log10_rate_constant_per_s": {"rev-vdW-DF2": [2.6, 4.4, 5.6], "r²SCAN+rVV10": [2.9, 4.6, 5.8], "optB88-vdW": [1.7, 3.6, 5.0], "RPBE": [2.8, 4.5, 5.8], "range": [1.2, 1.0, 0.8], "range_without_RPBE": [1.2, 1.0, 0.8]}}, "backward": {"rev-vdW-DF2_zero_point_change_to_the_top_eV": 0.0, "rev-vdW-DF2_prefactor_over_the_top_at_300_°C_per_s": "2.4e+12", "log10_rate_constant_per_s": {"rev-vdW-DF2": [3.2, 4.8, 5.9], "r²SCAN+rVV10": [2.9, 4.6, 5.8], "optB88-vdW": [2.5, 4.2, 5.4], "RPBE": [2.7, 4.4, 5.6], "range": [0.7, 0.6, 0.5], "range_without_RPBE": [0.7, 0.6, 0.5]}}}, "in_rev-vdW-DF2": {"apart": {"CH3C(CH)CH*": "C to 1 Al and 1 Ni (×2); C to 1 Ni", "CH*": "C to 2 Al and 2 Ni", "CH3CCH*": "C to 1 Al and 2 Ni (×2)"}, "along_the_path": {"before": {"eV_against_the_top_on_the_structures_mesh": -0.84, "parting_C3–C4_Å": 1.41, "bonded": "C to 1 Al and 1 Ni (×2); C to 1 Al"}, "top": {"eV_against_the_top_on_the_structures_mesh": 0.0, "parting_C3–C4_Å": 1.9, "bonded": "C to 2 Al and 1 Ni (×2); C to 2 Al and 2 Ni"}, "after": {"eV_against_the_top_on_the_structures_mesh": -0.36, "parting_C3–C4_Å": 2.58, "bonded": "C to 2 Al and 1 Ni (×2); C to 2 Al and 2 Ni"}}, "at_the_top": {"bonds_to_the_slab_Å": {"C1–Ni(s)": [2.03], "C1–Al(s)": [2.11, 2.15], "C3–Ni(s)": [1.94], "C3–Al(s)": [2.37, 2.4], "C4–Ni(s)": [1.97, 1.98], "C4–Al(s)": [2.15, 2.22]}, "own_bonds_Å": {"C1–H2": 1.1, "C1–C3": 1.45, "C3–C4": 1.9, "C4–H5": 1.1, "C3–C6": 1.51, "C6–H7": 1.1, "C6–H8": 1.1, "C6–H9": 1.1}, "bader_charge_e": -2.24, "bader_charges_e": {"C1": -0.96, "H2": 0.05, "C3": -0.29, "C4": -1.17, "H5": 0.06, "C6": 0.04, "H7": 0.02, "H8": 0.01, "H9": 0.01}, "work_function_eV": {"clean": 4.89, "with_it": 4.19}, "d_band_centre_of_the_bonded_atoms_when_clean_eV": -1.53, "largest_move_of_a_slab_atom_Å": 0.33, "wavenumbers_cm-1": "372i 146 182 205 279 287 355 430 489 509 590 695 766 904 953 998 1010 1127 1190 1344 1420 1426 2923 2972 2976 2982 3023", "structure_Å": "C1 0.00 0.00 1.35; H2 0.42 -0.39 2.29; C3 -1.22 0.77 1.52; C4 -1.27 2.58 0.96; H5 -1.31 2.89 2.02; C6 -1.86 0.71 2.89; H7 -2.17 -0.32 3.10; H8 -2.75 1.36 2.95; H9 -1.14 1.01 3.67; Al(s) 0.49 1.58 0.04; Al(s) -1.29 -1.03 -0.03; Ni(s) 1.18 -0.82 -0.09; Ni(s) -2.29 1.23 -0.03; Al(s) -2.84 3.72 0.04; Ni(s) -0.23 3.92 -0.06"}}, "run_times": ["a search for a fragment's poses with the learned potential PET-MAD (73 atoms): 459 s on 16 vCPUs (AMD EPYC).", "a search for a step's saddles with the learned potential PET-MAD (73 atoms): 393 s on 16 vCPUs (AMD EPYC).", "rev-vdW-DF2 search for a saddle and its ends in our DFT code, with the learned potential PET-MAD choosing the steps (73 atoms): 396 s on 16 vCPUs (AMD EPYC).", "rev-vdW-DF2 relaxation of a slab in our DFT code (64 atoms): 23 s on 16 vCPUs (AMD EPYC).", "rev-vdW-DF2 single point on a slab in our DFT code, with a search for lower electronic states, 3 runs (64 to 73 atoms): 11 to 271 s each on 16 vCPUs (AMD EPYC).", "r²SCAN+rVV10 single point on a slab in our DFT code, with a search for lower electronic states, 2 runs (64 to 73 atoms): 71 to 136 s each on 16 vCPUs (AMD EPYC).", "optB88-vdW single point on a slab in our DFT code, with a search for lower electronic states, 2 runs (64 to 73 atoms): 18 to 48 s each on 16 vCPUs (AMD EPYC).", "RPBE single point on a slab in our DFT code, with a search for lower electronic states, 2 runs (64 to 73 atoms): 17 to 40 s each on 16 vCPUs (AMD EPYC).", "searches for saddles and their ends with a learned potential, and not DFT (73 atoms): 22 s on one shared H100.", "rev-vdW-DF2 force constants of an adsorbate by finite differences in our DFT code, 2 runs (73 atoms): 365 to 517 s each on 16 vCPUs (AMD EPYC)."]}